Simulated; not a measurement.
{"formula": "TlPO4", "space_group": "Cmcm", "property": "band gap under pressure", "method": {"name": "r²SCAN, from cells of slightly less and more volume with the shape and atoms relaxed, at 0 K", "program": "dft", "known_error": "In our tests of r²SCAN on nine mostly stiff crystals without moments, the gap's dE/d ln V was on average 1.0 eV from the measured one and its dE/dP 7 meV per GPa, though a soft crystal's error per GPa can be many times that."}, "notes": ["The slopes leave out spin–orbit coupling, which can change them.", "The remaining notes are on the crystal's structure and ground state.", "The gap in r²SCAN is typically 20 to 30% too narrow, by our tests."], "values": {"gap_slope_with_pressure_meV_per_GPa": 39.2, "gap_slope_with_log_volume_eV": -2.73, "least_direct_gap_slope_with_log_volume_eV": -3.71, "hydrostatic_bulk_modulus_GPa": 69.7}, "structure": {"cell": {"a": 5.441, "b": 8.097, "c": 7.151}, "sites": [["Tl", "4a", 0, 0, 0], ["P", "4c", 0, 0.3546, 0.25], ["O", "8f", 0, 0.2577, 0.0673], ["O", "8g", 0.2335, 0.467, 0.25]], "relaxed_in": "r²SCAN", "starting_structure": "a measured one from the Crystallography Open Database"}, "ground_state": {"method": "r²SCAN", "program": "dft", "energy_above_hull_meV_per_atom": 0, "band_gap_eV": 1.43, "band_gap_with_spin_orbit_eV": 1.45, "magnetic_order": "none"}, "notes_on_the_results": {"notes": ["With 2% less and more volume (steps of 0.02 in ln V), and the shape and atoms relaxed, the pressure changes by +1.43 and −1.36 GPa, which is a bulk modulus of 69.7 GPa. Each 1% of volume changes a by 0.11%, b by 0.60% and c by 0.29%.", "The r²SCAN gap changes by +57 meV when squeezed and by −52 meV when stretched, so dE/d ln V is −2.73 eV and dE/dP is 39.2 meV per GPa.", "The least direct gap changes by +75 meV when squeezed and by −74 meV when stretched, so its dE/d ln V is −3.71 eV and its dE/dP is 53.3 meV per GPa."]}, "run_times": {"this_property": ["r²SCAN relaxation in a fixed cell, 8 runs (12 atoms, 240 k-points): from 7 s (2 steps) to 17 s (6 steps) on 16 vCPUs (AMD EPYC), summing to 84 s.", "r²SCAN single point with band energies, 3 runs (12 atoms, 60 k-points): from 9 s to 12 s (both of those: bands at 44 k-points) on 4 vCPUs (AMD EPYC), summing to 33 s.", "Together these used 25 vCPU-minutes."]}}